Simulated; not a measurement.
{"material": "amorphous SiO₂/largely crystalline HfO₂ with an oxide layer of 75% Be and 25% Ge", "family": "dipole layers between amorphous silica and largely crystalline hafnia", "design": {"dopant": "Be", "codopant": "Ge", "share": 25}, "added_cations_1e14_per_cm2": {"Be": 5.44, "Ge": 1.81}, "method": "Learned potentials made this structure. NEP89 quenched the two films, and PET-MAD relaxed them, and then, with every mass set to 25 u, melted the middle of the stack at 5000 K, held it at 3200 K for 4.5 ps, cooled it to 1400 K in 9 ps and then to 100 K, and relaxed it. r²SCAN at 500 eV (PAW, Γ point, dipole correction) then relaxed it for up to 12 steps, towards 0.12 eV/Å. Atoms tagged 0 stayed where the potentials put them, and those tagged 2 moved as one body. The undoped stacks' and crystalline oxides' values were calculated beforehand in the DFT code, with the same PAW files. A threshold shift is the vacuum step of a blank, which is the same stack with a layer of HfO₂, less this stack's.", "check_against_measurements": "This method missed its check: for six elements, differences between mean shifts were 0.32 V off, where 0.25 was allowed and predicting no change gives 0.44. That supports a large change's direction, and not its size. The other quantities are unchecked. No measured shift was compared for Be. No measured shift was compared for Ge.", "limits": "There is no silicon channel, gate metal or fixed charge, and the layer was put at the interface by hand. The potentials have no explicit long-range electrostatics. PET-MAD's energies favour large dipoles more than r²SCAN's do, so it probably exaggerates differences between layers. The slab's free faces can set its gap. The melt's height is fixed by an assumed volume for each oxide, which the added thickness mostly repeats.", "note": "This is one small glass. Its step scatters from glass to glass by 0.6 to 1.2 V, depending on the layer, so only the mean of many is a prediction. A state's shares are as the DFT code divides it among the atoms, and another division would give other shares.", "zero_of_the_shifts": "The blank only adds HfO₂ to HfO₂, which should shift nothing, yet its vacuum step lies 0.26 ± 0.05 V from that of the stack with no layer, for an unknown cause. So the zero of these shifts is unsure by about that much, and those from the blank were mostly more negative than the measured ones.", "threshold_shift_of_all_cells_V": {"mean": 0.095, "standard_error": 0.079, "cells": 124, "mean_from_the_stack_with_no_layer": 0.355}, "r2SCAN": {"vacuum_step_hafnia_less_silica_eV": 1.12, "slab_gap_eV": 1.483, "highest_filled_state_shares": {"O": 0.96, "Si": 0.0, "Hf": 0.04, "Be": 0.0, "Ge": 0.0}, "lowest_empty_state_shares": {"O": 0.53, "Si": 0.08, "Hf": 0.01, "Be": 0.0, "Ge": 0.37}, "threshold_shift_V": -2.76, "largest_force_left_eV_per_angstrom": 0.106, "dopants": {"Be": {"effective_coordination_number": 3.1, "oxygen_bond_angstrom": 1.586, "share_of_its_oxygens_on_Si": 0.61, "share_of_its_oxygens_on_Hf": 0.61}, "Ge": {"effective_coordination_number": 3.96, "oxygen_bond_angstrom": 1.78, "share_of_its_oxygens_on_Si": 0.5, "share_of_its_oxygens_on_Hf": 0.75}}, "Si_O_Si_bridges": 39, "oxygens_on_one_Si": 18, "O_O_bonds": 0}, "HSE06_on_that_structure": {"vacuum_step_hafnia_less_silica_eV": 1.145, "slab_gap_eV": 2.514}, "structure_from_the_learned_potentials": {"cell_angstrom": [10.5, 10.5, 28.0], "elements": "O O Si O Si O Si O O O O Si O Si O O Si O O O O O O Si O O O O Si O O O Si Si Si O O Si O O Si O Si O O Si Si O O Si O Si Si O Si Si O O O O O O O O O O O Si O O Si Si O O Hf Hf O O O Hf Hf O O O O Hf Hf O Hf O Hf Hf O O O O O O O Hf Hf O O O O O O O O O Hf Hf O O O Hf Hf O O Hf O Hf O O O O Hf O Hf Hf O Hf Hf O O O O O Hf O Hf O O O O Be O O O Ge Be Be Be O Ge O Be O O Be O O", "tags": "000011001110110101010000001100001000010110110011101011110100011001001010111221221112122122212111212211112111122112121222212221112221122212121221111111111111111111", "positions_angstrom": [[2.664, 7.051, 7.479], [5.564, 3.476, 7.951], [6.219, 0.589, 6.98], [2.446, 10.055, 8.891], [1.148, 5.106, 15.395], [8.301, 1.163, 10.533], [6.163, 3.412, 6.45], [1.375, 8.033, 5.446], [5.151, 8.795, 11.087], [6.643, 6.263, 9.911], [10.422, 0.014, 9.634], [8.824, 4.387, 7.268], [5.17, 5.916, 11.867], [4.86, 2.047, 11.419], [7.292, 1.156, 8.093], [9.849, 7.248, 12.55], [5.41, 6.345, 5.957], [3.784, 7.001, 9.856], [6.736, 7.254, 5.647], [10.469, 1.162, 11.935], [0.376, 8.959, 7.698], [8.032, 5.595, 7.948], [9.531, 3.603, 8.508], [0.558, 3.048, 8.53], [3.46, 4.846, 8.529], [6.916, 9.828, 6.246], [3.819, 0.847, 11.852], [4.566, 3.468, 10.471], [0.179, 8.973, 6.099], [4.008, 6.889, 5.262], [3.392, 2.081, 8.551], [5.607, 4.732, 5.633], [0.635, 2.652, 11.645], [7.649, 8.38, 6.438], [3.836, 6.4, 8.406], [9.908, 4.815, 6.128], [5.872, 1.86, 5.984], [9.56, 0.293, 10.938], [5.21, 6.528, 7.555], [0.864, 8.276, 10.302], [8.654, 3.827, 12.952], [7.77, 8.082, 8.048], [4.44, 7.368, 11.271], [9.131, 7.0, 10.0], [9.162, 8.438, 5.8], [3.307, 0.58, 7.928], [7.886, 6.78, 8.994], [9.148, 9.28, 11.511], [9.932, 3.752, 11.943], [0.934, 4.253, 6.022], [1.954, 2.646, 12.514], [4.21, 3.451, 8.814], [7.158, 1.815, 9.622], [3.22, 7.645, 12.336], [0.971, 9.423, 9.107], [3.558, 8.309, 13.783], [0.987, 2.714, 5.4], [2.338, 6.087, 15.982], [1.383, 4.032, 7.551], [1.86, 5.415, 5.389], [4.829, 0.07, 7.676], [1.015, 2.906, 10.064], [5.795, 1.268, 10.344], [2.594, 0.757, 6.473], [7.766, 3.491, 6.469], [8.389, 2.367, 13.535], [0.278, 0.039, 5.593], [2.464, 6.873, 5.859], [7.191, 3.442, 9.978], [0.528, 1.597, 7.782], [9.976, 7.874, 11.053], [1.073, 1.298, 6.252], [1.573, 9.057, 16.933], [4.904, 1.871, 16.818], [8.494, 4.71, 16.112], [2.522, 8.776, 22.317], [1.052, 8.778, 20.923], [10.362, 5.833, 16.253], [9.022, 8.787, 20.716], [2.524, 1.774, 22.316], [6.365, 7.059, 17.49], [8.151, 0.642, 17.117], [6.783, 4.109, 15.06], [1.376, 0.027, 22.737], [7.109, 7.616, 13.075], [2.523, 5.272, 22.314], [10.44, 3.525, 21.201], [4.379, 4.585, 14.638], [7.777, 5.277, 22.301], [3.821, 7.024, 22.686], [5.186, 7.026, 21.211], [3.793, 2.02, 18.576], [3.82, 0.025, 22.692], [8.322, 9.59, 14.148], [2.382, 9.146, 14.43], [3.288, 1.467, 14.565], [9.023, 1.776, 20.719], [1.233, 3.622, 15.963], [1.055, 5.274, 20.918], [5.184, 0.026, 21.213], [3.874, 5.348, 18.643], [5.698, 8.96, 16.467], [4.976, 3.545, 19.114], [0.14, 3.104, 18.482], [3.768, 8.78, 20.731], [10.108, 7.495, 18.747], [2.324, 6.583, 18.709], [9.028, 5.04, 14.003], [10.483, 0.669, 15.665], [6.298, 8.777, 20.917], [5.187, 3.525, 21.21], [1.134, 7.23, 17.401], [7.676, 5.587, 17.623], [6.3, 1.774, 20.924], [5.256, 6.87, 19.122], [10.442, 7.026, 21.199], [6.2, 0.213, 17.287], [9.073, 7.029, 22.669], [6.63, 0.024, 22.735], [7.775, 8.777, 22.302], [9.026, 5.278, 20.716], [6.45, 8.85, 14.558], [1.376, 3.526, 22.737], [9.072, 0.029, 22.679], [3.772, 1.773, 20.73], [5.085, 0.346, 18.926], [1.892, 0.136, 15.796], [6.934, 6.89, 15.417], [7.778, 1.775, 22.307], [10.438, 0.029, 21.204], [3.82, 3.521, 22.686], [8.469, 1.056, 15.029], [10.074, 1.48, 17.639], [6.3, 5.277, 20.916], [6.631, 3.529, 22.732], [1.379, 7.023, 22.732], [4.767, 5.887, 16.878], [9.071, 3.528, 22.672], [6.079, 5.723, 13.98], [3.772, 5.272, 20.73], [5.002, 2.652, 14.882], [1.054, 1.777, 20.922], [6.632, 7.028, 22.73], [7.511, 8.762, 18.193], [7.282, 4.616, 12.356], [10.218, 5.947, 13.382], [1.931, 1.312, 17.485], [1.034, 5.448, 13.84], [10.02, 10.37, 18.94], [9.059, 8.88, 18.916], [3.871, 5.872, 15.581], [8.493, 8.393, 13.006], [2.894, 1.606, 13.065], [5.359, 2.611, 12.826], [6.352, 4.805, 10.847], [4.778, 9.444, 13.5], [4.638, 9.913, 11.976], [8.961, 2.795, 16.278], [4.452, 7.155, 14.556], [1.4, 3.339, 17.502], [2.713, 3.733, 18.155], [6.443, 0.746, 15.109]]}, "structure_after_r2SCAN": {"cell_angstrom": [10.5, 10.5, 28.0], "elements": "O O Si O Si O Si O O O O Si O Si O O Si O O O O O O Si O O O O Si O O O Si Si Si O O Si O O Si O Si O O Si Si O O Si O Si Si O Si Si O O O O O O O O O O O Si O O Si Si O O Hf Hf O O O Hf Hf O O O O Hf Hf O Hf O Hf Hf O O O O O O O Hf Hf O O O O O O O O O Hf Hf O O O Hf Hf O O Hf O Hf O O O O Hf O Hf Hf O Hf Hf O O O O O Hf O Hf O O O O Be O O O Ge Be Be Be O Ge O Be O O Be O O", "tags": "000011001110110101010000001100001000010110110011101011110100011001001010111221221112122122212111212211112111122112121222212221112221122212121221111111111111111111", "positions_angstrom": [[2.664, 7.051, 7.479], [5.564, 3.476, 7.951], [6.219, 0.589, 6.98], [2.446, 10.055, 8.891], [1.461, 5.342, 15.304], [8.387, 1.231, 10.495], [6.163, 3.412, 6.45], [1.375, 8.033, 5.446], [5.24, 8.853, 10.967], [6.671, 6.285, 9.888], [10.468, 0.041, 9.623], [8.824, 4.387, 7.268], [5.295, 5.992, 11.872], [4.965, 2.131, 11.41], [7.292, 1.156, 8.093], [10.003, 7.347, 12.531], [5.41, 6.345, 5.957], [3.829, 6.997, 9.863], [6.736, 7.254, 5.647], [10.537, 1.21, 11.926], [0.376, 8.959, 7.698], [8.032, 5.595, 7.948], [9.531, 3.603, 8.508], [0.558, 3.048, 8.53], [3.46, 4.846, 8.529], [6.916, 9.828, 6.246], [3.938, 0.94, 11.858], [4.568, 3.475, 10.446], [0.179, 8.973, 6.099], [4.008, 6.889, 5.262], [3.392, 2.081, 8.551], [5.607, 4.732, 5.633], [0.735, 2.69, 11.639], [7.649, 8.38, 6.438], [3.836, 6.4, 8.406], [9.908, 4.815, 6.128], [5.872, 1.86, 5.984], [9.626, 0.348, 10.93], [5.21, 6.528, 7.555], [0.912, 8.272, 10.257], [8.839, 3.97, 12.944], [7.77, 8.082, 8.048], [4.55, 7.426, 11.241], [9.166, 7.024, 9.992], [9.162, 8.438, 5.8], [3.307, 0.58, 7.928], [7.915, 6.79, 8.996], [9.215, 9.33, 11.469], [10.085, 3.839, 11.898], [0.934, 4.253, 6.022], [2.051, 2.672, 12.506], [4.21, 3.451, 8.814], [7.203, 1.849, 9.62], [3.402, 7.76, 12.362], [0.984, 9.428, 9.099], [3.818, 8.496, 13.755], [0.987, 2.714, 5.4], [2.636, 6.359, 15.855], [1.383, 4.032, 7.551], [1.86, 5.415, 5.389], [4.829, 0.07, 7.676], [1.07, 2.899, 10.037], [5.866, 1.28, 10.351], [2.594, 0.757, 6.473], [7.766, 3.491, 6.469], [8.561, 2.517, 13.52], [0.278, 0.039, 5.593], [2.464, 6.873, 5.859], [7.196, 3.476, 9.985], [0.528, 1.597, 7.782], [10.028, 7.912, 11.025], [1.073, 1.298, 6.252], [1.916, 9.292, 16.904], [5.26, 2.104, 16.747], [8.802, 4.93, 16.086], [2.936, 9.102, 22.259], [1.466, 9.105, 20.866], [10.657, 6.061, 16.139], [9.437, 9.113, 20.658], [2.938, 2.1, 22.258], [6.733, 7.301, 17.455], [8.468, 0.916, 17.065], [7.063, 4.314, 15.021], [1.791, 0.353, 22.68], [7.295, 7.781, 13.028], [2.937, 5.598, 22.256], [10.854, 3.851, 21.143], [4.65, 4.796, 14.621], [8.191, 5.603, 22.243], [4.235, 7.35, 22.629], [5.6, 7.352, 21.153], [4.188, 2.327, 18.548], [4.234, 0.351, 22.634], [8.605, 9.712, 14.113], [2.671, 9.378, 14.386], [3.567, 1.675, 14.54], [9.437, 2.102, 20.661], [1.602, 3.877, 15.904], [1.469, 5.6, 20.86], [5.598, 0.352, 21.156], [4.241, 5.634, 18.605], [5.989, 9.162, 16.444], [5.37, 3.839, 19.035], [0.509, 3.435, 18.4], [4.183, 9.106, 20.673], [10.463, 7.78, 18.678], [2.663, 6.832, 18.602], [9.266, 5.191, 13.95], [10.785, 0.866, 15.612], [6.713, 9.103, 20.86], [5.601, 3.851, 21.153], [1.455, 7.468, 17.324], [8.017, 5.807, 17.601], [6.715, 2.1, 20.866], [5.623, 7.16, 19.058], [10.856, 7.352, 21.142], [6.539, 0.42, 17.246], [9.488, 7.355, 22.611], [7.044, 0.35, 22.678], [8.19, 9.103, 22.245], [9.441, 5.604, 20.658], [6.689, 9.073, 14.531], [1.79, 3.852, 22.68], [9.486, 0.355, 22.622], [4.187, 2.099, 20.672], [5.475, 0.645, 18.884], [2.194, 0.376, 15.787], [7.283, 7.104, 15.38], [8.192, 2.101, 22.249], [10.852, 0.355, 21.146], [4.235, 3.848, 22.629], [8.783, 1.209, 15.016], [10.431, 1.799, 17.588], [6.715, 5.603, 20.859], [7.046, 3.856, 22.674], [1.793, 7.349, 22.674], [5.105, 6.147, 16.815], [9.485, 3.854, 22.614], [6.373, 5.95, 13.984], [4.187, 5.598, 20.673], [5.274, 2.881, 14.847], [1.469, 2.103, 20.864], [7.046, 7.354, 22.673], [7.901, 9.022, 18.1], [7.5, 4.781, 12.314], [10.446, 6.08, 13.354], [2.244, 1.578, 17.426], [1.292, 5.613, 13.74], [10.377, 10.679, 18.859], [9.439, 9.18, 18.865], [4.175, 6.105, 15.554], [8.684, 8.527, 13.009], [3.073, 1.716, 13.077], [5.555, 2.767, 12.744], [6.439, 4.861, 10.894], [5.041, 9.608, 13.388], [4.816, 10.006, 11.874], [9.3, 3.022, 16.189], [4.77, 7.394, 14.532], [1.77, 3.649, 17.446], [3.093, 4.009, 18.089], [6.752, 0.836, 15.055]]}, "run_times": ["melt and quench of 2 cells with the learned potential PET-MAD, 64 runs (162 atoms): 2,275 to 5,627 s each on 4 vCPUs (AMD EPYC, Intel Xeon).", "r²SCAN relaxation, 128 runs (162 atoms): 109 to 960 s each on 16 vCPUs (AMD EPYC, Intel Xeon).", "HSE06 single point, 4 runs (162 atoms): 334 to 816 s each on 16 vCPUs (AMD EPYC, Intel Xeon)."]}